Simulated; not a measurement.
{"film": "amorphous In–Ga oxide (In:Ga = 3:1)", "defect": "two H in an oxygen vacancy", "method": "Plane-wave PAW DFT in VASP 6.6.1, with the potentials In_d, Ga_d_GW, Zn, O and H, at 450 eV, in a periodic amorphous cell of about 72 metal atoms, made self-consistent at the one k-point (¼, ¼, ¼). Each run begins with a rough one in PBEsol, which in a charged cell gives a BRMIX warning, as it starts from neutral atoms. Every run is a single point at a structure that r²SCAN relaxed in our DFT code, in a cell that a learned potential had quenched. A defect's structure is a minimum from a search about one site. It needn't be the lowest there, nor its charge the stable one. The cell has one defect for about 100 O, and a uniform background cancels any charge. Its O are matched to the perfect film's by the least movement, which also names any vacant site, and a distance from the defect is from the nearest of that site and its H. r²SCAN and LAK are meta-GGAs, and HSE06 is a screened hybrid. A quadrupole coupling, as NMR sees it, is C_Q = eQV_zz/h, where V_zz is the largest principal value in size of the electric field gradient at the nucleus, with the atoms at rest and no spin. η is that tensor's asymmetry, from 0 to 1, and near 1 the sign of C_Q means little. Q is 2.85783 for ²H, −25.58 for ¹⁷O, 772 for ¹¹⁵In, 107 for ⁷¹Ga and 122 for ⁶⁷Zn, in mb (Pyykkö, Mol. Phys. 116, 1328, 2018), the last good to 8%. The cores are frozen, so their polarisation is left out. The atoms described are any H, any hydroxyl's O, the nearest metal to any H on metal and, where electrons are trapped, the nearby metal or pair of metals whose spheres gain most s electrons in r²SCAN. Beside an H, those must also match the metals that hold the electrons in our DFT code. If that leaves no O or no metal, the most changed one is added, which is that within 4 Å whose 1s level the defect moves most, up or down. In, Ga and Zn count as bonded to O within 2.65, 2.35 and 2.5 Å, and to H within 2.45, 2.2 and 2.25, and H to O within 1.3.", "film's_making": "The film is modelled by 8 cubic, periodic and stoichiometric cells of 180 atoms, with no surface and no hydrogen of their own. A learned potential cooled each from a melt, at 10 K/ps from 1,900 to 700 K, at no pressure. r²SCAN relaxed the cells to zero pressure, though a cube keeps a shear stress of about 1 GPa, and aged them: it put a vacancy (neutral, and +2) or a proton at each O, or a hydride beside each metal atom, relaxed, undid that and relaxed again, and kept any form that was over 0.04 eV lower with no O–O or metal–metal bond. A wider search can still find lower ones. A sputtered or ALD film isn't made so, and its structure may differ.", "known_errors": "Against PySCF's r²SCAN with all electrons in 11 small molecules, the gradients at In, Ga and Zn were on average 10 to 12% too small with the usual potentials, and 2 to 4% with semicore ones, which free the next s and p shells. With either they were about 4% too small at O, and 3% too large at H. In four cells of amorphous InGaZnO₄, semicore potentials raised In's by 10%, Ga's by 9% and Zn's by 4%. No value here is corrected for that. In five defects' cells with the usual potentials, a cutoff of 600 eV or four k-points moved an element's in r²SCAN by under 1% on average. No larger cell was tried, and no second code has repeated a film.", "lab_check": "Against seven measured couplings of Zn, Ga and O in crystalline oxides and hydroxides, r²SCAN's median miss was 20%, which misses our bar of 15%, LAK's 20% and HSE06's 18%. r²SCAN's were 20 to 26% too small at three Ga, 43% at the one Zn, and up to 17% too large at three O. With semicore potentials, which we tried afterwards, its median miss was 18%. We found none at In or H, or in a film.", "series": "Quadrupole couplings: pairs of H in oxygen vacancies in amorphous In–Ga oxide (In:Ga = 3:1)", "cell": {"name": "cell 7, site 149", "atoms_with_no_defect": "In54 Ga18 O108", "side_Å": 13.26, "film's_density_g/cm³": 6.51}, "charge": "+2", "hydrogen_is": "one H on metal and a hydroxyl", "metals_about_the_vacant_site_in_the_perfect_film": "In2Ga2", "atoms_within_4_Å_of_the_defect_or_described_below,_by_their_numbers_in_this_cell,_xyz_in_Å": "the vacant site: 0.44 0.06 -0.08; H 179: 0.00 0.00 0.00; H 180: 3.64 1.89 -1.72; O 128: 4.14 1.14 -1.31; Ga 67: -0.61 -1.43 0.11; O 165: 3.12 3.48 -2.89; O 85: 1.48 0.58 -1.96; O 140: 2.35 -0.95 0.85; In 43: -0.63 1.38 -1.80; In 0: 0.42 1.72 1.60; Ga 62: 2.72 -0.11 -0.77; O 127: -0.08 2.58 -0.20; O 88: -1.73 0.82 1.72; In 8: 5.95 2.30 -0.37; O 90: 0.25 -2.61 -0.98; O 115: -2.43 -1.48 -0.20; O 178: 4.90 4.09 -0.36; O 118: -0.80 -2.30 1.74; In 29: 5.81 0.44 -3.22; O 96: 0.69 0.21 3.03; O 100: -1.54 -0.22 -2.75; In 3: 2.08 -0.01 -3.86; In 9: 4.22 5.07 -2.16; In 49: 3.73 2.99 -4.84; O 81: 5.63 2.13 -4.37; O 148: 2.48 2.30 1.45; Ga 71: 2.28 -0.74 2.69; In 38: -1.35 -0.75 3.14; O 72: -6.15 1.41 -1.78; In 28: 3.03 4.23 0.82; O 102: -2.76 1.90 -1.09; Ga 65: -3.17 1.40 0.67; O 159: 3.16 -1.75 -1.57; In 50: 1.15 4.41 -2.53; O 152: 2.30 5.21 -0.92; O 129: 4.00 -0.86 -4.15; Ga 63: -2.74 -1.45 -2.02; In 23: 2.07 -3.27 -0.21; O 133: 2.28 1.46 -5.28; O 103: 5.60 2.15 1.63; O 122: 6.04 -1.24 -2.02", "nuclei": [{"nucleus": "²H of atom 179", "is": "an H on metal", "neighbours_(and_how_many_O_each_metal_has)": "Ga at 1.56 Å (3 O), In at 2.36 Å (5 O), In at 2.39 Å (5 O); nearest O at 2.52 and 2.57 Å", "C_Q_MHz": {"r²SCAN": 0.079, "LAK": 0.082, "HSE06": 0.079}, "η": {"r²SCAN": 0.18, "LAK": 0.18, "HSE06": 0.2}}, {"nucleus": "²H of atom 180", "is": "a hydroxyl's H", "neighbours_(and_how_many_O_each_metal_has)": "nearest O at 0.986 and 2.05 Å; its O has Ga at 1.97 Å (4 O), In at 2.34 Å (5 O), In at 2.64 Å (6 O)", "C_Q_MHz": {"r²SCAN": 0.237, "LAK": 0.236, "HSE06": 0.238}, "η": {"r²SCAN": 0.06, "LAK": 0.06, "HSE06": 0.06}}, {"nucleus": "¹⁷O of atom 128", "is": "a hydroxyl's O", "neighbours_(and_how_many_O_each_metal_has)": "Ga at 1.97 Å (4 O), In at 2.34 Å (5 O), In at 2.64 Å (6 O); H at 0.986 Å", "from_the_defect_Å": 0.99, "in_the_perfect_film": "Ga at 1.98 Å (5 O), In at 2.08 Å (4 O), In at 2.38 Å (6 O), In at 2.48 Å (6 O)", "moved_from_there_Å": 0.54, "in_the_perfect_film_in_r²SCAN": {"C_Q_MHz": -4.21, "η": 0.54}, "C_Q_MHz": {"r²SCAN": 5.11, "LAK": -5.31, "HSE06": 5.23}, "η": {"r²SCAN": 0.98, "LAK": 0.9, "HSE06": 0.94}}, {"nucleus": "⁷¹Ga of atom 67", "is": "the nearest metal to an H on metal", "neighbours": "O at 1.82, 1.85 and 1.86 Å; H at 1.56 Å; nearest metal Ga at 3.01 Å", "from_the_defect_Å": 1.56, "in_the_perfect_film": "O at 1.81, 1.84, 1.85 and 1.86 Å; nearest metal Ga at 3.05 Å", "moved_from_there_Å": 0.14, "in_the_perfect_film_in_r²SCAN": {"C_Q_MHz": 12.1, "η": 0.73}, "C_Q_MHz": {"r²SCAN": 16.8, "LAK": 16.8, "HSE06": 17.1}, "η": {"r²SCAN": 0.85, "LAK": 0.85, "HSE06": 0.83}}], "other_atoms_within_4_Å": {"columns": "the atom (and its neighbours), its distance from the defect in Å, C_Q in MHz in the perfect film in r²SCAN, the same here in r²SCAN, LAK and HSE06, and η here in r²SCAN", "rows": ["O 165 (In3) 2.05 4.38 2.87 2.65 3.04 0.11", "O 85 (In2Ga) 2.21 5.47 6.59 6.14 6.86 0.31", "O 140 (InGa2) 2.35 -5.17 -5.87 -5.59 -6.05 0.95", "In 43 (5 O and 1 H, was 6 O) 2.36 -230 -276 -275 -292 0.55", "In 0 (5 O and 1 H, was 6 O) 2.36 -180 -240 -241 -254 0.80", "Ga 62 (4 O, was 5 O) 2.39 24.1 -18.5 -18.5 -19.4 0.39", "O 127 (In3) 2.57 3.63 4.60 4.23 4.84 0.44", "O 88 (In3Ga) 2.57 -4.02 -4.09 -3.95 -4.18 0.51", "In 8 (5 O, was 4 O) 2.71 -242 -381 -378 -404 0.65", "O 90 (In2Ga) 2.80 4.96 4.83 4.47 5.07 0.15", "O 115 (InGa2) 2.85 3.79 3.39 3.13 3.61 0.35", "O 178 (In3Ga) 2.88 2.23 2.12 1.97 2.31 0.90", "O 118 (In3Ga) 3.00 -3.12 -3.40 -3.25 -3.51 0.69", "In 29 (6 O) 3.01 268 341 337 358 0.98", "O 96 (In3Ga) 3.12 -3.22 2.79 2.60 2.89 0.67", "O 100 (In2Ga) 3.16 6.45 6.62 6.11 6.87 0.46", "In 3 (4 O) 3.26 164 158 157 164 0.89", "In 9 (6 O) 3.27 262 261 258 273 0.40", "In 49 (6 O) 3.31 142 134 133 141 0.55", "O 81 (In3) 3.32 4.60 3.84 3.52 4.12 0.93", "O 148 (In3) 3.38 4.87 4.77 4.35 5.06 0.44", "Ga 71 (4 O) 3.42 -9.5 -10.3 -10.2 -10.7 0.67", "In 38 (6 O) 3.50 -79 101 100 106 0.60", "O 72 (In4) 3.50 3.38 3.60 3.39 3.81 0.44", "In 28 (5 O) 3.51 -238 -244 -240 -260 0.87", "O 102 (In2Ga) 3.52 5.36 5.40 5.06 5.66 0.27", "Ga 65 (4 O) 3.52 23.6 21.7 21.8 22.6 0.52", "O 159 (In2Ga2) 3.59 -2.63 -1.98 -1.89 -1.97 0.86", "In 50 (5 O) 3.64 186 158 155 165 0.79", "O 152 (In4) 3.67 -1.90 1.83 1.65 1.99 0.94", "O 129 (In2Ga2) 3.68 2.22 3.33 3.14 3.48 0.19", "Ga 63 (4 O) 3.70 -11.8 -12.5 -12.5 -12.9 0.52", "In 23 (6 O) 3.71 206 -281 -280 -297 0.75", "O 133 (In4) 3.83 -1.64 -2.45 -2.30 -2.58 0.22", "O 103 (In4) 3.89 -1.45 -1.97 -1.80 -2.12 0.78", "O 122 (In4) 3.95 -2.18 -2.35 -2.17 -2.45 0.09"]}, "run_times": ["r²SCAN ground state, with core levels and field gradients, in VASP, 2 runs (180 to 181 atoms): 654 to 723 s each on 16 vCPUs (AMD EPYC, Intel Xeon).", "LAK ground state, with core levels and field gradients, in VASP (181 atoms): 1,165 s on 16 vCPUs (AMD EPYC).", "HSE06 ground state, with core levels and field gradients, in VASP (181 atoms): 2,682 s on 16 vCPUs (Intel Xeon)."]}